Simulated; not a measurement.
{"formula": "MgZn7O8", "space_group": "Cm", "property": "spin–orbit splittings at the band edges", "method": {"name": "r²SCAN with spin–orbit coupling", "program": "dft", "known_error": "In our tests on 11 semiconductors with no atom heavier than tellurium, r²SCAN's split-off energies were typically 5% under the measured ones (in Carrier and Wei, arXiv:cond-mat/0403409), while its gaps are usually too narrow, and its spin splittings have had only one test against measurement (Sakano et al., arXiv:1205.3005)."}, "notes": ["The bands, and so the gap, were made self-consistent with spin–orbit coupling, with no atom moved.", "The remaining notes are on the crystal's structure and ground state.", "The gap of an oxide of Zn, Cd, In or tetravalent Sn in r²SCAN is often half the real one."], "structure": {"cell": {"a": 10.398, "b": 6.478, "c": 7.649, "beta": 132.82}, "sites": [["Mg", "2a", 0, 0, 0], ["Zn", "2a", 0.0854, 0, 0.6678], ["Zn", "2a", 0.5023, 0, 0.0019], ["Zn", "2a", 0.5832, 0, 0.6656], ["Zn", "4b", 0.2499, 0.2514, 0.4994], ["Zn", "4b", 0.3349, 0.2482, 0.167], ["O", "2a", 0.1894, 0, 0.9999], ["O", "2a", 0.2754, 0, 0.6672], ["O", "2a", 0.6926, 0, 0.0006], ["O", "2a", 0.775, 0, 0.6682], ["O", "4b", 0.0245, 0.2493, 0.166], ["O", "4b", 0.441, 0.2505, 0.5001]], "relaxed_in": "r²SCAN", "starting_structure": "an ordered model of a disordered alloy, made by putting other elements into a structure from the Materials Project or the Crystallography Open Database and relaxing it with the learned potential PET-OMat"}, "values": {"r²SCAN_gap_without_the_coupling_eV": 1.54, "r²SCAN_gap_with_the_coupling_eV": 1.53, "valence_top_at": "Γ", "conduction_bottom_at": "Γ", "valence_spin_splitting_meV": 0, "valence_spin_splitting_coefficient_α_eV_Å": "under 0.05", "conduction_spin_splitting_meV": 0, "conduction_spin_splitting_coefficient_α_eV_Å": "under 0.05"}, "ground_state": {"method": "r²SCAN", "program": "dft", "energy_above_hull_meV_per_atom": 12, "magnetic_order": "none"}, "notes_on_the_results": {"notes": ["Without the coupling, the valence edge at Γ has three levels within 85 meV. With it, the second pair of levels there lies 33 meV lower than the first, and the third 103 meV lower. The closest fit to one threefold level has a split-off energy of 42 meV, with the reverse of the coupling's sign in p orbitals. That doesn't count as a value, since unrelated levels can fit so small an energy by chance.", "Without the coupling, the conduction edge isn't a threefold level that lies clear of the other bands, so it gets no split-off energy.", "Spins at the valence edge: the band's two branches lie within 1 meV of each other. Near Γ they have no splitting that is linear in k, or one with a coefficient under 0.05 eV Å.", "Spins at the conduction edge: the band's two branches lie within 1 meV of each other. Near Γ they have no splitting that is linear in k, or one with a coefficient under 0.05 eV Å."]}, "run_times": {"this_property": ["r²SCAN+SOC single point with band energies (16 atoms, 45 k-points, with a search for the band edges over many further k-points): 43 s on 16 vCPUs (AMD EPYC)."]}}